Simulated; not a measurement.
{"formula": "Nb2FePd", "space_group": "P4/mmm", "property": "relaxed structure and formation energy", "method": {"name": "r²SCAN", "program": "dft", "known_error": "On magnetic metals in our tests, it missed measured formation enthalpies by 0.08 eV per atom and volumes by 2% on average. Its competing phases and elements may have used any of our builds. Put on one zero, their energies agreed within 0.13 meV per atom in nine of ten, but about one magnetic run in fifty ended in another state."}, "notes": ["A learned potential took the relaxation's first steps, and DFT finished it. No distortion of lower symmetry was looked for, except any that an order of spins or orbitals brings, so the crystal may be unstable against one.", "The hull is built from a list of measured and predicted phases of these elements, in the same method. Most of those were relaxed by a learned potential and then loosely by DFT, which in a few left the potential's cell as it was.", "In our tests the cohesive energies of 22 transition metals missed by 0.4 eV per atom on average, and a compound carries its elements' errors in proportion.", "The states at the Fermi level are averaged over about 0.1 eV.", "The formation energy is relative to bcc Nb, ferromagnetic bcc Fe and fcc Pd (ferromagnetic in r²SCAN, unlike the real metal; the moments lower that metal by about 10 meV per Pd atom).", "Our list of phases has no other structure of this formula, so none was compared.", "r²SCAN puts the magnetic metals Cr, Fe and Co too low in energy beside many of their compounds, so one that has been made can seem unstable, most of all where that element is among its competing phases. In our tests, the formation energies of CoSb, Co₂P, Zr₂Co, HfCo₂, FeGe, FeSi and Cr₃Si lay about 0.1 to 0.2 eV per atom above measured ones, but those of Pt's alloys with Cr or Fe (CrPt₃, FePt, FePt₃ and Fe₃Pt) lay about as far below.", "r²SCAN can give a metal moments that are too large, or that the real one lacks, and can choose the wrong order."], "values": {"formation_energy_eV_per_atom": -0.093, "energy_above_hull_meV_per_atom": 95, "cohesive_energy_eV_per_atom": 5.5, "band_gap_eV": 0.0, "states_at_fermi_level_per_eV_per_atom": 0.62, "unenhanced_sommerfeld_coefficient_mJ_per_K2_per_mol_of_atoms": 1.45, "density_g_per_cm3": 9.38, "volume_Å3_per_atom": 15.4, "magnetic_order": "ferromagnetic", "kind_of_order_is_decided_in_this_method": true, "net_moment_μB_per_formula_unit": 1.45, "dimensions_of_bonding": 3, "is_polar": false, "nearest_neighbours_Å": {"Nb–Fe": 2.63, "Nb–Pd": 2.88}, "neighbours": {"Nb": "4 Fe at 2.63 Å, 4 Pd at 2.88 Å and 5 Nb (4 at 2.88 and 1 at 3.34 Å)", "Fe": "8 Nb at 2.63 Å and 4 Fe at 2.88 Å [cuboctahedron]", "Pd": "8 Nb at 2.88 Å and 4 Pd at 2.88 Å [cuboctahedron]"}, "shortest_distances_of_other_pairs_Å": {"Fe–Pd": 3.71}, "lowest_mixture_of_other_formulas": [{"formula": "Nb6Fe7", "space_group": "R-3m", "share_of_atoms": 0.464, "formation_energy_eV_per_atom": -0.033, "structure_is_from": "the Materials Project"}, {"formula": "Nb2Pd", "space_group": "Fmmm", "share_of_atoms": 0.321, "formation_energy_eV_per_atom": -0.244, "structure_is_from": "the Materials Project"}, {"formula": "NbPd2", "space_group": "Immm", "share_of_atoms": 0.214, "formation_energy_eV_per_atom": -0.436, "structure_is_from": "the Materials Project"}], "energy_above_that_mixture_meV_per_atom": 95}, "structure": {"cell": {"a": 2.883, "c": 7.412}, "sites": [["Nb", "2g", 0, 0, 0.2252], ["Fe", "1c", 0.5, 0.5, 0], ["Pd", "1d", 0.5, 0.5, 0.5]], "relaxed_in": "r²SCAN", "before_relaxation": {"source": "a calculated one from the Alexandria database", "space_group": "P4/mmm", "cell": {"a": 2.856, "c": 7.563}, "sites": [["Nb", "2g", 0, 0, 0.2235], ["Fe", "1c", 0.5, 0.5, 0], ["Pd", "1d", 0.5, 0.5, 0.5]]}}, "run_times": {"relaxation_and_ground_state": ["The learned potential PET-OMat, first guess at the structure, which DFT may not use (4 atoms): 8 s on 4 vCPUs (AMD EPYC).", "r²SCAN single point, 19 runs: from 4 s (4 atoms, 128 k-points, spin-polarised) to 22 s (16 atoms, 196 k-points, spin-polarised, light settings) on 4 vCPUs (AMD EPYC), summing to 2.8 min.", "r²SCAN single point, 5 runs (spin-polarised): from 18 s (16 atoms, 192 k-points, light settings) to 61 s (16 atoms, 1,024 k-points) on 16 vCPUs (Intel Xeon), summing to 3.2 min.", "r²SCAN relaxation (4 atoms, 588 k-points, spin-polarised, 5 steps): 9 s on 4 vCPUs (AMD EPYC).", "r²SCAN relaxation, 9 runs (spin-polarised): from 13 s (8 atoms, 300 k-points, 5 steps) to 2.3 min (8 atoms, 2,048 k-points, 4 steps) on 16 vCPUs (Intel Xeon), summing to 6.5 min.", "r²SCAN single point with band energies (4 atoms, 4,096 k-points, bands at 288 k-points, spin-polarised): 12 s on 16 vCPUs (Intel Xeon).", "Together these used 2.9 vCPU-hours."]}}